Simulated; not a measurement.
{"formula": "Rb3NiO2", "space_group": "P4_2/mnm", "property": "band gap and magnetic moments under pressure", "method": {"name": "r²SCAN+rVV10, from cells of slightly less and more volume with the shape and atoms relaxed, at 0 K", "program": "dft", "known_error": "In our tests of r²SCAN on nine mostly stiff crystals without moments, the gap's dE/d ln V was on average 1.0 eV from the measured one and its dE/dP 7 meV per GPa, though a soft crystal's error per GPa can be many times that, and those tests say nothing of a magnet's slopes."}, "notes": ["The remaining notes are on the crystal's structure and ground state.", "Without a U, the gap in r²SCAN+rVV10 of a compound with moments on an open d shell can be several times too narrow.", "r²SCAN+rVV10 can choose the wrong magnetic order, or give one to a crystal that really has none."], "caution": "Some of these results are doubtful; see the notes after them.", "values": {"gap_slope_with_pressure_meV_per_GPa": -22.1, "gap_slope_with_log_volume_eV": 0.67, "least_direct_gap_slope_with_log_volume_eV": 0.33, "log_moment_slope_with_log_volume": 0.2, "hydrostatic_bulk_modulus_GPa": 30.5}, "structure": {"cell": {"a": 6.265, "c": 7.146}, "sites": [["Rb", "2a", 0, 0, 0], ["Rb", "4d", 0, 0.5, 0.25], ["Ni", "2b", 0, 0, 0.5], ["O", "4f", 0.3023, 0.3023, 0]], "relaxed_in": "r²SCAN+rVV10", "starting_structure": "a calculated one from the Materials Project"}, "ground_state": {"method": "r²SCAN+rVV10", "program": "dft", "energy_above_hull_meV_per_atom": 0, "band_gap_eV": 0.72, "magnetic_order": "ferromagnetic", "kind_of_order_is_decided_in_this_method": false}, "notes_on_the_results": {"notes": ["With 2% less and more volume (steps of 0.02 in ln V), and the shape and atoms relaxed, in the same magnetic order, the pressure changes by +0.64 and −0.58 GPa, which is a bulk modulus of 30.5 GPa. Each 1% of volume changes a by 0.17% and c by 0.65%.", "The r²SCAN+rVV10 gap changes by −14 meV when squeezed and by +13 meV when stretched, so dE/d ln V is 0.67 eV and dE/dP is −22.1 meV per GPa.", "The least direct gap changes by −7 meV when squeezed and by +6 meV when stretched, so its dE/d ln V is 0.33 eV and its dE/dP is −10.9 meV per GPa.", "The integral of the spin density's size, which is 0.21 μB per atom, changes by −0.39% when squeezed and by +0.40% when stretched, so d ln m/d ln V is 0.20. The net moment doesn't change.", "A slope of under 1 eV in the volume is within the method's error, so even its sign is unsure.", "The remaining notes are on the crystal's structure and ground state.", "The magnetic order is undecided, since the lowest states are too close to rank with confidence.", "The gap depends on the order: in r²SCAN+rVV10 and on the same k-points, another state, with opposed spins and no net moment, has a gap that is 0.15 eV wider."]}, "run_times": {"this_property": ["r²SCAN+rVV10 relaxation in a fixed cell, 5 runs (12 atoms, 150 k-points, spin-polarised): from 10 s (1 step) to 19 s (3 steps) on 16 vCPUs (AMD EPYC), summing to 69 s.", "r²SCAN+rVV10 single point with band energies, 3 runs (12 atoms, 150 k-points, bands at 15 k-points, spin-polarised): 10 to 12 s each on 16 vCPUs (AMD EPYC), summing to 34 s.", "Together these used 27 vCPU-minutes."]}}